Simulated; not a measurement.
{"formula": "C7H4Cl4FGaO", "space_group": "P2_1/m", "property": "electric field gradients and quadrupole couplings", "method": {"name": "r²SCAN+rVV10", "program": "dft", "known_error": "In our tests on 74 crystals, 83 quadrupole couplings of various elements lay typically 10% from the measured ones, and within 25% four times in five, though small ones can be far off."}, "notes": ["The gradients are for atoms at rest. Vzz is the tensor's principal value of largest size. A coupling is the size of eQVzz/h, for the isotope's tabulated quadrupole moment Q (Stone, IAEA, INDC(NDS)-0833, 2021). A site's number counts its element's sites in the structure's order.", "Our tests had no ²H. Where water or a CH₃, NH₃ or NH₄ group turns, a measured coupling is an average, and can be far smaller.", "The remaining notes are on the crystal's structure and ground state.", "In a crystal of molecules, the gap in r²SCAN+rVV10 was typically 35 to 45% narrower than by G₀W₀ in our tests."], "structure": {"cell": {"a": 8.857, "b": 6.897, "c": 9.212, "beta": 98.03}, "sites": [["Ga", "2e", 0.0321, 0.25, 0.3299], ["H", "2e", 0.1549, 0.25, 0.7782], ["H", "2e", 0.2622, 0.25, 0.043], ["H", "2e", 0.6112, 0.25, 0.6635], ["H", "2e", 0.7152, 0.25, 0.9278], ["C", "2e", 0.2769, 0.25, 0.8114], ["C", "2e", 0.3048, 0.25, 0.5533], ["C", "2e", 0.3354, 0.25, 0.9581], ["C", "2e", 0.3753, 0.25, 0.7038], ["C", "2e", 0.4929, 0.25, 0.9947], ["C", "2e", 0.5343, 0.25, 0.7451], ["C", "2e", 0.5936, 0.25, 0.8919], ["O", "2e", 0.1648, 0.25, 0.5184], ["Cl", "2e", 0.4206, 0.25, 0.4168], ["Cl", "2e", 0.814, 0.25, 0.4062], ["Cl", "4f", 0.0868, 0.5064, 0.2164], ["F", "2e", 0.5516, 0.25, 0.1362]], "relaxed_in": "r²SCAN+rVV10", "starting_structure": "a measured one from the Crystallography Open Database"}, "values": {"sites": {"Ga": {"Vzz_1e21_V_per_m2": 8.44, "asymmetry": 0.1, "isotope": "69Ga", "quadrupole_coupling_size_MHz": 34.9, "highest_NQR_line_MHz": 17.5}, "H1": {"Vzz_1e21_V_per_m2": 2.78, "asymmetry": 0.05, "isotope": "2H", "quadrupole_coupling_size_MHz": 0.192, "highest_NQR_line_MHz": 0.147}, "H2": {"Vzz_1e21_V_per_m2": 2.82, "asymmetry": 0.07, "isotope": "2H", "quadrupole_coupling_size_MHz": 0.195, "highest_NQR_line_MHz": 0.149}, "H3": {"Vzz_1e21_V_per_m2": 2.81, "asymmetry": 0.05, "isotope": "2H", "quadrupole_coupling_size_MHz": 0.194, "highest_NQR_line_MHz": 0.148}, "H4": {"Vzz_1e21_V_per_m2": 2.87, "asymmetry": 0.07, "isotope": "2H", "quadrupole_coupling_size_MHz": 0.199, "highest_NQR_line_MHz": 0.152}, "C1": {"Vzz_1e21_V_per_m2": 4.04, "asymmetry": 0.29}, "C2": {"Vzz_1e21_V_per_m2": -3.82, "asymmetry": 0.69}, "C3": {"Vzz_1e21_V_per_m2": 2.55, "asymmetry": 0.31}, "C4": {"Vzz_1e21_V_per_m2": -1.64, "asymmetry": 0.55}, "C5": {"Vzz_1e21_V_per_m2": -4.91, "asymmetry": 0.38}, "C6": {"Vzz_1e21_V_per_m2": 3.73, "asymmetry": 0.19}, "C7": {"Vzz_1e21_V_per_m2": 2.42, "asymmetry": 0.26}, "O": {"Vzz_1e21_V_per_m2": -11.5, "asymmetry": 0.8, "isotope": "17O", "quadrupole_coupling_size_MHz": 7.14, "highest_NQR_line_MHz": 1.95}, "Cl1": {"Vzz_1e21_V_per_m2": 32.5, "asymmetry": 0.37, "Vzz_axis": "towards a neighbouring C", "isotope": "35Cl", "quadrupole_coupling_size_MHz": 64.2, "highest_NQR_line_MHz": 32.8}, "Cl2": {"Vzz_1e21_V_per_m2": 19.0, "asymmetry": 0.07, "Vzz_axis": "towards a neighbouring Ga", "isotope": "35Cl", "quadrupole_coupling_size_MHz": 37.6, "highest_NQR_line_MHz": 18.8}, "Cl3": {"Vzz_1e21_V_per_m2": 18.5, "asymmetry": 0.08, "Vzz_axis": "towards a neighbouring Ga", "isotope": "35Cl", "quadrupole_coupling_size_MHz": 36.6, "highest_NQR_line_MHz": 18.3}, "F": {"Vzz_1e21_V_per_m2": 26.8, "asymmetry": 0.29}}}, "ground_state": {"method": "r²SCAN+rVV10", "program": "dft", "energy_above_hull_meV_per_atom": 194, "magnetic_order": "none"}, "notes_on_the_results": {"notes": ["By Löwdin's projections, Cl1's p orbital along the axis of Vzz holds 1.28 electrons, and the two across it 1.89 each on average; Cl2's p orbital along the axis of Vzz holds 1.62 electrons, and the two across it 1.92 each on average; Cl3's p orbital along the axis of Vzz holds 1.61 electrons, and the two across it 1.91 each on average. These counts move charge from anions to cations, so they compare only between sites with like neighbours, and to about 0.03 electron. In our tests such counts followed large changes of a gradient, but not always those of about 10%."]}, "run_times": {"this_property": ["r²SCAN+rVV10 single point with electric field gradients (36 atoms, 72 k-points): 17 s on 16 vCPUs (AMD EPYC).", "r²SCAN+rVV10 single point (36 atoms, 72 k-points): 21 s on 16 vCPUs (AMD EPYC).", "Together these used 10 vCPU-minutes."]}}